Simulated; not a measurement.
{"formula": "ZrAu2", "space_group": "I4/mmm", "property": "vacancy", "of": {"defect": "Au vacancy", "charge": 0}, "method": {"name": "r²SCAN supercell, relaxed in a fixed cell", "program": "dft", "known_error": "In 25 pure metals the vacancy's energy was 0.3 eV from the measured one on average and up to 1.1 eV off; no alloy or metallic compound was checked, and of magnetic compounds only two oxides, whose O vacancies were 0.3 and 0.9 eV too high."}, "notes": ["It is in an antiferromagnetic supercell of 48 atoms that repeats every 10.1 Å.", "In the compound the chemical potential of Au is at most its element's, and wherever it is lower, the vacancy costs less by as much.", "The values leave out spin–orbit coupling."], "caution": "The crystal's structure or ground state is in some doubt; see the notes after the results.", "values": {"formation_energy_with_its_atom_put_in_its_element_eV": 1.51, "the_same_with_no_atom_moved_eV": 1.68, "element_as": "fcc Au (space group Fm-3m)", "change_of_net_moment_muB": 0.1}, "structure": {"cell": {"a": 3.572, "c": 8.819}, "sites": [["Zr", "2a", 0, 0, 0], ["Au", "4e", 0, 0, 0.3317]], "relaxed_in": "r²SCAN", "starting_structure": "a calculated one from the Materials Project"}, "ground_state": {"method": "r²SCAN", "program": "dft", "energy_above_hull_meV_per_atom": 0, "magnetic_order": "antiferromagnetic", "kind_of_order_is_decided_in_this_method": false}, "notes_on_the_results": {"notes": ["Relaxing moves the nearest atoms: 5 Au by 0.08 Å inwards on average; 5 Zr by 0.02 Å inwards.", "A learned potential (PET-OMat) gave DFT its first guess, and found no other low minimum by pushing the atoms around this vacancy.", "The remaining notes are on the crystal's structure and ground state.", "The magnetic order is undecided, since the lowest states are too close to rank with confidence. DFT often gives a metal weak moments that the real one lacks, so this one's may not be real."]}, "run_times": {"this_property": ["The learned potential PET-OMat, relaxations of a supercell with a vacancy (47 atoms, 1 defect position): 21 s on 16 vCPUs (AMD EPYC).", "r²SCAN relaxation in a fixed cell, 2 runs (16 k-points, spin-polarised, 4 steps): 50 s (47 atoms) and 57 s (48 atoms) on 16 vCPUs (AMD EPYC).", "r²SCAN single point, 3 runs (spin-polarised): from 10 s (6 atoms, 1,600 k-points) to 3.3 min (47 atoms, 200 k-points) on 16 vCPUs (AMD EPYC), summing to 4.0 min.", "r²SCAN single point (6 atoms, 128 k-points, spin-polarised): 7 s on 4 vCPUs (AMD EPYC).", "Together these used 99 vCPU-minutes.", "Its runs, timed or not, include those on the perfect crystal, but not any shared ones behind its element's energy."]}}